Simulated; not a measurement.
{"formula": "BaMgGa2", "space_group": "P2_1/m", "property": "Bader charges", "method": {"name": "r²SCAN, with Bader's analysis of the density", "program": "our DFT code", "known_error": "In our tests on over 100 crystals, our DFT code's and VASP's mean charges of an element differed by 0.01 e in the median, and by about 0.3 e at most, in perchlorates, where our DFT code's match a calculation with all the electrons."}, "notes": ["A Bader charge is not an oxidation state: in a salt it's usually smaller, and in an alloy it also counts how the atoms share the space.", "Our own script averages the atoms' charges, and gives any maximum of the density on a bond between two like atoms of a non-metal or metalloid to those atoms.", "Electrons between the atoms, as in an electride, count as an atom's unless the density has a maximum there."], "caution": "The crystal's structure or ground state is in some doubt; see the notes after the results.", "values": {"mean_charges_e": {"Ba": 1.21, "Mg": 1.44, "Ga": -1.32}, "mean_basin_volumes_Å3": {"Ba": 32.4, "Mg": 8.7, "Ga": 36.6}}, "structure": {"cell": {"a": 4.722, "b": 7.151, "c": 6.761, "beta": 89.69}, "sites": [["Ba", "2e", 0.2394, 0.25, 0.1301], ["Mg", "2e", 0.8031, 0.25, 0.578], ["Ga", "4f", 0.3041, 0.0647, 0.6504]], "relaxed_in": "r²SCAN", "starting_structure": "a calculated one from the Alexandria database"}, "ground_state": {"method": "r²SCAN", "program": "our DFT code", "energy_above_hull_meV_per_atom": 83, "magnetic_order": "none"}, "notes_on_the_results": {"notes": ["The remaining notes are on the crystal's structure and ground state.", "The crystal's relaxation moved far from the starting structure."]}, "run_times": {"this_property": ["Our DFT code, r²SCAN single point with Bader charges (8 atoms, 400 k-points): 22 s on 16 vCPUs (Intel Xeon)."]}}